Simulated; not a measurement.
{"material": "MoAl₅ on AlGaN₂(0001)", "family": "contacts to nitride semiconductors", "design": {"semiconductor": "AlGaN2", "face": "(0001)", "contact": "MoAl5"}, "name": "MoAl₅ on AlGaN₂(0001)", "semiconductor": "AlGaN2", "semiconductor_face": "(0001)", "contact": "MoAl5", "contact_structure": "relaxed from COD 1522874", "contact_space_group": "P6_322", "spin": "none, so any magnetic order is left out", "terminating_element": null, "segregated_element": null, "method": "Periodic cells of alternating semiconductor and contact, each with two interfaces and its own orientation of the contact, which takes the strain. The learned potential PET-MAD chose each cell's endings and arrangement. Our DFT code then relaxed all but the semiconductor's middle in r²SCAN (PAW, 480 eV). A barrier joins r²SCAN's Fermi level to the bulk's HSE06 band edges through the electrostatic potential in that middle, with spin–orbit coupling in the valence edge. It is the named face's, and the interface energy is the mean of that face's and the opposite one's. The interface energy is against the bulk semiconductor and the strained contact, whose strain energy is the learned potential's, at the chemical potentials given, which are in the middle of any range that is left free, and against the pure element for any added atoms. That with no reservoir has each cell at the potentials that favour it least, of those that the two crystals allow with the difference between the two mixed elements held as given. A relaxation has settled once its forces are under 0.12 eV/Å and the next step promises under 0.03 eV, or once they are under 0.35 eV/Å and two steps have gained under 0.03 eV.", "check_against_measurements": {"summary": "This method failed its comparison with measurements on such contacts. Against published electron barriers of 13 contacts on GaN and AlN, it was 1.16 eV off (root mean square), though studies of n-type and p-type layers differ by more than that among themselves. Within one study, the difference between two contacts was 1.00 eV off, which is worse than the 0.42 eV of predicting none. AlGaN₂, BN, most compounds and interface energies are unchecked. That comparison came before the search was made to favour stoichiometric faces, and a rerun of most of its cases was still worse than predicting none. The calculated gaps of GaN and AlN are 3.15 and 5.61 eV, against a measured 3.43 (Liu et al., MRS Proceedings) and 6.02 (Physical Review B 82, 075208, 2010). So these values are this method's, and aren't known to be a real contact's.", "properties": {}}, "notes": ["across this face the ordered alloy is a stack of pure planes, and each face is tried with only three of its four endings, so which parent compound's layer the contact meets, and a surplus of up to a plane, needn't be a preference", "on this polar face the barrier is rough, as the potential's slope in the semiconductor's middle is followed in a straight line to the face", "every interface is clean and at 0 K; the search lets the outer 3 to 4 Å of each crystal mix, which for a reactive metal can take up most or all of the contact, as that may be only 11 Å thick", "the search is short and can miss the lowest arrangement, and the barriers have no image lowering or band bending", "the k-mesh is shifted to leave out the zone's centre, so states at a band's very edge aren't sampled; a negative barrier means that the Fermi level lies in the band, and its size is rough", "VASP supplied the band edges' small steps from the k-mesh to the true extrema, and the spin–orbit shift", "the two mixed elements' chemical potentials differ as the energies of formation of AlN and GaN do, or as nearly as the contact allows", "in choosing the cells, any more or less N than a stoichiometric face has was priced at whichever end of the semiconductor's range of chemical potentials favours it least", "AlGaN₂ is an ordered crystal, which stands for the alloy with equal parts", "the search could add or remove outer atoms, so the element that meets the contact needn't be the one that usually ends this face"], "electron_barrier_eV": 1.01, "hole_barrier_eV": 3.17, "hse06_band_gap_eV": 4.18, "interface_energy_J_per_m2": 1.23, "interface_energy_with_no_reservoir_J_per_m2": 1.23, "values_are": "means over the cells", "cells_without_a_result": 0, "barrier_standard_error_eV": 0.58, "barrier_standard_error_is": "from these cells' scatter", "chemical_potentials_against_the_elements_eV": {"Al": -0.32, "Ga": 0.0, "N": -2.11, "Mo": 0.0}, "cells": [{"contact_face": "(0001)", "contact_strains_percent": [-1.4, -1.4], "area_angstrom2": 60.0, "formula": "Al93Ga28Mo12N63", "electron_barrier_eV": 1.59, "hole_barrier_eV": 2.59, "interface_energy_J_per_m2": 1.06, "rough_electron_barrier_at_the_opposite_face_eV": 1.06, "k_mesh": [4, 4, 1], "largest_force_eV_per_angstrom": 0.072, "relaxation_settled": true, "thickest_mixed_layer_angstrom": 0.0, "contact_atoms": 77, "contact_atoms_over_3.6_angstrom_from_the_semiconductors": 55, "structure_from_the_learned_potential": {"lattice_angstrom": [[-1.573, 8.172, 0.0], [-6.291, -5.448, 0.0], [1.6, -2.455, 40.916]], "species": ["Al", "Mo", "Mo", "Al", "Al", "Al", "Al", "Mo", "Al", "Al", "Al", "Al", "Al", "Al", "Al", "Al", "N", "N", "N", "N", "N", "N", "N", "Ga", "Ga", "Ga", "Ga", "Ga", "Ga", "Ga", "N", "N", "N", "N", "N", "N", "N", "Al", "Al", "Al", "Al", "Al", "Al", "Al", "N", "N", "N", "N", "N", "N", "N", "Ga", "Ga", "Ga", "Ga", "Ga", "Ga", "Ga", "N", "N", "N", "N", "N", "N", "N", "Al", "Al", "Al", "Al", "Al", "Al", "Al", "N", "N", "N", "N", "N", "N", "N", "Ga", "Ga", "Ga", "Ga", "Ga", "Ga", "Ga", "N", "N", "N", "N", "N", "N", "N", "Al", "Al", "Al", "Al", "Al", "Al", "Al", "N", "N", "N", "N", "N", "N", "N", "Ga", "Ga", "Ga", "Ga", "Ga", "Ga", "Ga", "Al", "N", "N", "N", "N", "N", "N", "N", "Al", "Al", "Al", "Al", "Al", "Al", "Al", "Al", "N", "N", "N", "N", "N", "N", "Al", "Al", "Al", "N", "Al", "Al", "Al", "Al", "Al", "Al", "Al", "Al", "Mo", "Mo", "Mo", "Al", "Al", "Al", "Al", "Al", "Al", "Al", "Al", "Al", "Al", "Al", "Al", "Al", "Al", "Al", "Mo", "Mo", "Mo", "Al", "Al", "Al", "Al", "Al", "Al", "Al", "Al", "Al", "Al", "Al", "Al", "Al", "Al", "Al", "Mo", "Mo", "Mo", "Al", "Al", "Al", "Al", "Al", "Al", "Al", "Al", "Al"], "cartesian_positions_angstrom": [[-3.602, 5.647, -14.752], [-1.409, 7.274, -14.638], [-4.535, -1.557, -14.578], [-5.049, 1.095, -14.545], [-2.314, 0.169, -14.546], [-6.599, -3.511, -14.511], [-0.922, 4.597, -14.508], [-3.027, 2.917, -14.463], [-5.633, 3.84, -14.396], [-2.653, 5.181, -12.502], [-3.635, -0.088, -12.441], [-6.2, -5.2, -12.406], [-6.266, 0.197, -12.379], [-4.972, -2.781, -12.376], [-4.632, 2.585, -12.365], [-1.524, 2.641, -12.349], [-3.113, 5.43, -10.665], [-3.17, -0.017, -10.612], [0.002, 0.007, -10.54], [-4.72, -2.707, -10.515], [-4.707, 2.733, -10.508], [-6.296, 0.016, -10.497], [-1.587, 2.718, -10.477], [-1.579, -0.925, -9.938], [-4.694, 4.563, -9.894], [-3.15, 1.789, -9.834], [-6.294, 1.835, -9.825], [-1.57, 4.542, -9.826], [-6.29, -3.633, -9.812], [-4.731, -0.907, -9.817], [-1.579, -0.915, -7.966], [-4.707, 4.547, -7.938], [-3.146, 1.802, -7.904], [-6.292, 1.822, -7.896], [-1.575, 4.543, -7.896], [-4.718, -0.908, -7.894], [-6.289, -3.633, -7.887], [-4.715, 2.731, -7.314], [-0.011, -0.006, -7.314], [-3.149, 5.455, -7.316], [-4.71, -2.729, -7.306], [-3.139, -0.009, -7.309], [-1.575, 2.722, -7.301], [-6.291, 0.005, -7.297], [-4.716, -2.726, -5.433], [-6.291, 0.001, -5.427], [-3.143, -0.002, -5.436], [-4.718, 2.728, -5.438], [-0.007, -0.003, -5.438], [-1.576, 2.726, -5.429], [-3.148, 5.453, -5.44], [-6.292, -3.633, -4.752], [-1.575, 4.543, -4.75], [-4.717, -0.909, -4.75], [-6.292, 1.82, -4.752], [-1.574, -0.908, -4.746], [-3.148, 1.816, -4.751], [-4.716, 4.541, -4.749], [-6.291, -3.632, -2.798], [-1.573, 4.54, -2.798], [-4.718, -0.908, -2.798], [-6.291, 1.816, -2.798], [-1.573, -0.908, -2.798], [-3.145, 1.816, -2.798], [-4.718, 4.54, -2.798], [-4.718, -2.724, -2.226], [-6.291, 0.0, -2.226], [-3.145, 0.0, -2.226], [-4.718, 2.724, -2.226], [0.0, 0.0, -2.226], [-1.573, 2.724, -2.226], [-3.145, 5.448, -2.226], [-4.718, -2.724, -0.334], [-6.291, 0.0, -0.334], [-3.145, 0.0, -0.334], [-4.718, 2.724, -0.334], [0.0, 0.0, -0.334], [-1.573, 2.724, -0.334], [-3.145, 5.448, -0.334], [-6.291, -3.632, 0.334], [-1.573, 4.54, 0.334], [-4.718, -0.908, 0.334], [-6.291, 1.816, 0.334], [-1.573, -0.908, 0.334], [-3.145, 1.816, 0.334], [-4.718, 4.54, 0.334], [-6.291, -3.632, 2.3], [-1.573, 4.54, 2.3], [-4.718, -0.908, 2.3], [-6.291, 1.816, 2.3], [-1.573, -0.908, 2.3], [-3.145, 1.816, 2.3], [-4.718, 4.54, 2.3], [-4.718, -2.724, 2.872], [-6.291, 0.0, 2.872], [-3.145, 0.0, 2.872], [-4.718, 2.724, 2.872], [0.0, 0.0, 2.872], [-1.573, 2.724, 2.872], [-3.145, 5.448, 2.872], [-4.726, -2.724, 4.777], [-6.295, -0.001, 4.776], [-3.146, 0.001, 4.771], [-4.719, 2.72, 4.778], [0.0, 0.004, 4.772], [-1.576, 2.721, 4.768], [-3.148, 5.447, 4.775], [-6.302, -3.63, 5.432], [-1.575, 4.531, 5.42], [-4.716, -0.904, 5.418], [-6.297, 1.816, 5.421], [-1.571, -0.904, 5.414], [-3.141, 1.815, 5.427], [-4.724, 4.539, 5.412], [-4.74, -2.721, 7.935], [-3.138, 1.809, 7.405], [-1.564, -0.903, 7.386], [-6.297, 1.814, 7.409], [-1.574, 4.524, 7.399], [-4.714, -0.903, 7.4], [-4.729, 4.543, 7.394], [-6.313, -3.627, 7.415], [-6.298, -0.011, 7.936], [-3.141, 5.454, 7.91], [-4.708, 2.717, 7.927], [-3.131, -0.004, 7.962], [-7.869, 2.734, 7.97], [-1.589, 2.722, 8.017], [-4.738, 4.56, 10.319], [-4.716, -0.902, 10.417], [-3.121, -0.029, 9.879], [-4.709, 2.736, 9.833], [-7.849, 2.723, 9.898], [-3.161, 5.449, 9.806], [-1.608, 2.738, 9.97], [-6.297, -0.016, 9.859], [-6.298, -3.624, 10.58], [-1.618, 4.602, 10.507], [-6.251, 1.798, 10.383], [-4.745, -2.714, 9.853], [-1.54, -0.962, 10.504], [-3.197, 1.779, 10.59], [-6.126, -0.468, 12.887], [-1.374, 0.449, 12.95], [-3.46, -1.372, 13.041], [-4.537, 4.024, 13.026], [-1.901, 3.105, 12.908], [-6.652, 2.268, 13.083], [-5.54, -3.179, 13.209], [-2.451, 5.854, 13.101], [-4.045, 1.32, 13.232], [-1.905, -1.071, 15.257], [-5.057, 2.564, 15.305], [-6.641, -1.972, 15.254], [-3.976, -2.914, 15.299], [-7.139, 0.701, 15.249], [-2.414, 1.612, 15.271], [-2.971, 4.328, 15.239], [-4.575, -0.217, 15.285], [-6.131, -4.714, 15.29], [-2.439, 5.866, 17.494], [-4.006, 1.324, 17.508], [-5.584, -3.201, 17.508], [-3.48, -1.388, 17.489], [-6.635, 2.233, 17.492], [-1.915, 3.148, 17.477], [-4.533, 4.047, 17.515], [-6.109, -0.489, 17.517], [-1.388, 0.415, 17.515], [-2.429, -2.611, 19.719], [-5.572, 1.02, 19.721], [-0.857, 1.928, 19.715], [-4.537, -4.408, 19.715], [-1.391, 4.672, 19.715], [-2.964, 0.13, 19.729], [-0.354, -0.798, 19.719], [-3.501, 2.836, 19.721], [-5.069, -1.704, 19.723], [-3.486, -1.394, 21.95], [-6.626, 2.241, 21.924], [-1.92, 3.143, 21.915], [-4.546, 4.06, 21.927], [-6.098, -0.486, 21.925], [-1.385, 0.418, 21.938], [-2.432, 5.868, 21.943], [-4.013, 1.331, 21.966], [-5.589, -3.219, 21.954], [-1.899, -1.096, 24.178], [-5.041, 2.564, 24.169], [-6.615, -2.017, 24.108], [-4.046, -2.893, 24.164], [-7.13, 0.704, 24.128], [-2.437, 1.6, 24.14], [-2.996, 4.404, 24.096], [-4.533, -0.154, 24.172], [-6.12, -4.752, 24.169]]}, "structure_relaxed_in_r2scan": {"lattice_angstrom": [[-1.573, 8.172, 0.0], [-6.291, -5.448, 0.0], [1.683, -2.311, 41.005]], "species": ["Al", "Mo", "Mo", "Al", "Al", "Al", "Al", "Mo", "Al", "Al", "Al", "Al", "Al", "Al", "Al", "Al", "N", "N", "N", "N", "N", "N", "N", "Ga", "Ga", "Ga", "Ga", "Ga", "Ga", "Ga", "N", "N", "N", "N", "N", "N", "N", "Al", "Al", "Al", "Al", "Al", "Al", "Al", "N", "N", "N", "N", "N", "N", "N", "Ga", "Ga", "Ga", "Ga", "Ga", "Ga", "Ga", "N", "N", "N", "N", "N", "N", "N", "Al", "Al", "Al", "Al", "Al", "Al", "Al", "N", "N", "N", "N", "N", "N", "N", "Ga", "Ga", "Ga", "Ga", "Ga", "Ga", "Ga", "N", "N", "N", "N", "N", "N", "N", "Al", "Al", "Al", "Al", "Al", "Al", "Al", "N", "N", "N", "N", "N", "N", "N", "Ga", "Ga", "Ga", "Ga", "Ga", "Ga", "Ga", "Al", "N", "N", "N", "N", "N", "N", "N", "Al", "Al", "Al", "Al", "Al", "Al", "Al", "Al", "N", "N", "N", "N", "N", "N", "Al", "Al", "Al", "N", "Al", "Al", "Al", "Al", "Al", "Al", "Al", "Al", "Mo", "Mo", "Mo", "Al", "Al", "Al", "Al", "Al", "Al", "Al", "Al", "Al", "Al", "Al", "Al", "Al", "Al", "Al", "Mo", "Mo", "Mo", "Al", "Al", "Al", "Al", "Al", "Al", "Al", "Al", "Al", "Al", "Al", "Al", "Al", "Al", "Al", "Mo", "Mo", "Mo", "Al", "Al", "Al", "Al", "Al", "Al", "Al", "Al", "Al"], "cartesian_positions_angstrom": [[-3.745, 5.453, -14.736], [-1.551, 7.109, -14.595], [-4.658, -1.674, -14.616], [-5.191, 0.979, -14.611], [-2.447, -0.018, -14.614], [-6.735, -3.678, -14.495], [-1.026, 4.455, -14.549], [-3.103, 2.707, -14.456], [-5.777, 3.698, -14.406], [-2.599, 5.339, -12.515], [-3.688, 0.098, -12.479], [-6.076, -5.258, -12.376], [-6.284, 0.04, -12.386], [-4.949, -2.864, -12.369], [-4.75, 2.621, -12.341], [-1.484, 2.791, -12.334], [-3.112, 5.446, -10.65], [-3.172, 0.0, -10.62], [0.012, 0.003, -10.494], [-4.711, -2.71, -10.486], [-4.7, 2.73, -10.458], [-6.292, 0.012, -10.456], [-1.579, 2.715, -10.442], [-1.587, -0.911, -9.952], [-4.685, 4.564, -9.894], [-3.142, 1.791, -9.838], [-6.285, 1.825, -9.814], [-1.575, 4.543, -9.833], [-6.283, -3.634, -9.819], [-4.716, -0.902, -9.836], [-1.581, -0.908, -7.949], [-4.701, 4.552, -7.916], [-3.142, 1.804, -7.882], [-6.289, 1.825, -7.867], [-1.577, 4.549, -7.88], [-4.712, -0.903, -7.883], [-6.285, -3.628, -7.869], [-4.71, 2.734, -7.319], [-0.01, -0.002, -7.322], [-3.146, 5.461, -7.319], [-4.706, -2.724, -7.316], [-3.138, -0.005, -7.312], [-1.573, 2.726, -7.311], [-6.288, 0.005, -7.308], [-4.712, -2.724, -5.424], [-6.287, 0.001, -5.419], [-3.14, -0.0, -5.422], [-4.714, 2.73, -5.425], [-0.005, -0.001, -5.428], [-1.572, 2.728, -5.42], [-3.144, 5.456, -5.427], [-6.289, -3.631, -4.761], [-1.572, 4.544, -4.758], [-4.715, -0.908, -4.757], [-6.29, 1.82, -4.762], [-1.571, -0.906, -4.752], [-3.144, 1.818, -4.758], [-4.714, 4.544, -4.756], [-6.291, -3.632, -2.798], [-1.573, 4.54, -2.798], [-4.718, -0.908, -2.798], [-6.291, 1.816, -2.798], [-1.573, -0.908, -2.798], [-3.145, 1.816, -2.798], [-4.718, 4.54, -2.798], [-4.718, -2.724, -2.226], [-6.291, 0.0, -2.226], [-3.145, 0.0, -2.226], [-4.718, 2.724, -2.226], [0.0, 0.0, -2.226], [-1.573, 2.724, -2.226], [-3.145, 5.448, -2.226], [-4.718, -2.724, -0.334], [-6.291, 0.0, -0.334], [-3.145, 0.0, -0.334], [-4.718, 2.724, -0.334], [0.0, 0.0, -0.334], [-1.573, 2.724, -0.334], [-3.145, 5.448, -0.334], [-6.291, -3.632, 0.334], [-1.573, 4.54, 0.334], [-4.718, -0.908, 0.334], [-6.291, 1.816, 0.334], [-1.573, -0.908, 0.334], [-3.145, 1.816, 0.334], [-4.718, 4.54, 0.334], [-6.291, -3.632, 2.3], [-1.573, 4.54, 2.3], [-4.718, -0.908, 2.3], [-6.291, 1.816, 2.3], [-1.573, -0.908, 2.3], [-3.145, 1.816, 2.3], [-4.718, 4.54, 2.3], [-4.718, -2.724, 2.872], [-6.291, 0.0, 2.872], [-3.145, 0.0, 2.872], [-4.718, 2.724, 2.872], [0.0, 0.0, 2.872], [-1.573, 2.724, 2.872], [-3.145, 5.448, 2.872], [-4.718, -2.72, 4.765], [-6.284, 0.002, 4.764], [-3.136, 0.004, 4.761], [-4.709, 2.723, 4.765], [0.011, 0.008, 4.762], [-1.567, 2.722, 4.76], [-3.136, 5.451, 4.765], [-6.291, -3.628, 5.442], [-1.562, 4.533, 5.426], [-4.707, -0.901, 5.427], [-6.285, 1.818, 5.429], [-1.56, -0.899, 5.424], [-3.132, 1.817, 5.437], [-4.716, 4.543, 5.416], [-4.718, -2.711, 7.952], [-3.123, 1.816, 7.399], [-1.546, -0.893, 7.378], [-6.276, 1.818, 7.391], [-1.556, 4.532, 7.384], [-4.698, -0.896, 7.387], [-4.714, 4.549, 7.373], [-6.291, -3.623, 7.407], [-6.28, -0.003, 7.953], [-3.126, 5.459, 7.914], [-4.695, 2.729, 7.943], [-3.114, 0.0, 7.982], [-7.841, 2.734, 7.99], [-1.569, 2.73, 8.03], [-4.711, 4.576, 10.338], [-4.699, -0.88, 10.444], [-3.091, -0.026, 9.882], [-4.693, 2.754, 9.828], [-7.812, 2.725, 9.89], [-3.141, 5.45, 9.784], [-1.585, 2.739, 9.946], [-6.278, -0.007, 9.852], [-6.27, -3.618, 10.582], [-1.598, 4.602, 10.51], [-6.209, 1.799, 10.44], [-4.71, -2.692, 9.847], [-1.494, -0.965, 10.507], [-3.178, 1.792, 10.579], [-6.198, -0.502, 12.96], [-1.436, 0.443, 13.0], [-3.5, -1.376, 13.143], [-4.605, 4.014, 13.072], [-1.972, 3.104, 12.999], [-6.722, 2.229, 13.121], [-5.611, -3.199, 13.238], [-2.529, 5.839, 13.155], [-4.104, 1.301, 13.207], [-1.945, -1.088, 15.331], [-5.118, 2.525, 15.334], [-6.703, -2.0, 15.302], [-4.034, -2.936, 15.343], [-7.198, 0.689, 15.301], [-2.492, 1.593, 15.312], [-3.024, 4.314, 15.304], [-4.63, -0.234, 15.314], [-6.187, -4.727, 15.342], [-2.488, 5.848, 17.553], [-4.06, 1.304, 17.556], [-5.637, -3.22, 17.558], [-3.538, -1.408, 17.536], [-6.687, 2.214, 17.535], [-1.969, 3.123, 17.522], [-4.582, 4.035, 17.557], [-6.162, -0.508, 17.556], [-1.434, 0.405, 17.568], [-2.473, -2.632, 19.772], [-5.619, 0.994, 19.773], [-0.902, 1.904, 19.778], [-4.584, -4.434, 19.769], [-1.44, 4.641, 19.767], [-3.01, 0.107, 19.785], [-0.398, -0.816, 19.773], [-3.551, 2.814, 19.768], [-5.119, -1.724, 19.774], [-3.53, -1.408, 21.996], [-6.672, 2.226, 21.986], [-1.968, 3.122, 21.976], [-4.59, 4.042, 21.987], [-6.148, -0.509, 21.983], [-1.429, 0.398, 22.007], [-2.474, 5.85, 22.001], [-4.057, 1.321, 22.023], [-5.628, -3.233, 22.01], [-1.924, -1.116, 24.238], [-5.074, 2.56, 24.241], [-6.665, -2.026, 24.188], [-4.092, -2.894, 24.223], [-7.158, 0.702, 24.194], [-2.481, 1.566, 24.215], [-3.03, 4.384, 24.17], [-4.592, -0.165, 24.228], [-6.156, -4.754, 24.236]]}}, {"contact_face": "(0001)", "contact_strains_percent": [-1.4, -1.4], "area_angstrom2": 60.0, "formula": "Al79Ga28Mo9N63", "electron_barrier_eV": 0.43, "hole_barrier_eV": 3.75, "interface_energy_J_per_m2": 1.41, "rough_electron_barrier_at_the_opposite_face_eV": 1.25, "k_mesh": [4, 4, 1], "largest_force_eV_per_angstrom": 0.067, "relaxation_settled": true, "thickest_mixed_layer_angstrom": 0.0, "contact_atoms": 60, "contact_atoms_over_3.6_angstrom_from_the_semiconductors": 38, "structure_from_the_learned_potential": {"lattice_angstrom": [[-1.573, -8.172, 0.0], [6.291, -5.448, 0.0], [-1.676, -1.667, 36.606]], "species": ["Al", "Mo", "Al", "Mo", "Al", "Al", "Al", "Mo", "Al", "Al", "Al", "Al", "Al", "Al", "Al", "Al", "N", "N", "N", "N", "N", "N", "N", "Ga", "Ga", "Ga", "Ga", "Ga", "Ga", "Ga", "N", "N", "N", "N", "N", "N", "N", "Al", "Al", "Al", "Al", "Al", "Al", "Al", "N", "N", "N", "N", "N", "N", "N", "Ga", "Ga", "Ga", "Ga", "Ga", "Ga", "Ga", "N", "N", "N", "N", "N", "N", "N", "Al", "Al", "Al", "Al", "Al", "Al", "Al", "N", "N", "N", "N", "N", "N", "N", "Ga", "Ga", "Ga", "Ga", "Ga", "Ga", "Ga", "N", "N", "N", "N", "N", "N", "N", "Al", "Al", "Al", "Al", "Al", "Al", "Al", "N", "N", "N", "N", "N", "N", "N", "Ga", "Ga", "Ga", "Ga", "Ga", "Ga", "Ga", "Al", "N", "N", "N", "N", "N", "N", "N", "Al", "Al", "Al", "Al", "Al", "Al", "Al", "N", "N", "N", "N", "N", "N", "Al", "Al", "N", "Al", "Al", "Al", "Al", "Al", "Al", "Al", "Al", "Al", "Al", "Mo", "Al", "Mo", "Mo", "Al", "Al", "Al", "Al", "Al", "Al", "Al", "Al", "Al", "Al", "Al", "Al", "Al", "Al", "Al", "Mo", "Mo", "Mo", "Al", "Al", "Al", "Al", "Al", "Al", "Al", "Al", "Al"], "cartesian_positions_angstrom": [[2.696, -11.084, -14.743], [4.9, -12.712, -14.612], [1.257, -6.519, -14.558], [1.762, -3.866, -14.573], [3.99, -5.595, -14.534], [-0.298, -1.919, -14.501], [5.397, -10.029, -14.493], [3.281, -8.356, -14.455], [0.673, -9.273, -14.404], [3.652, -10.621, -12.489], [2.642, -5.349, -12.438], [0.05, -0.24, -12.391], [1.332, -2.646, -12.384], [0.023, -5.692, -12.388], [1.662, -8.031, -12.364], [4.772, -8.104, -12.354], [3.179, -10.881, -10.65], [3.123, -5.437, -10.61], [6.28, -5.444, -10.529], [1.575, -2.732, -10.525], [0.004, -5.466, -10.507], [1.579, -8.182, -10.501], [4.7, -8.175, -10.486], [3.176, -3.614, -9.917], [4.69, -6.338, -9.863], [4.71, -11.808, -9.848], [-0.003, -9.084, -9.837], [-0.001, -3.646, -9.834], [3.142, -9.1, -9.832], [1.575, -6.358, -9.815], [3.159, -3.63, -7.954], [4.708, -6.35, -7.921], [4.713, -11.804, -7.912], [3.143, -9.091, -7.901], [-0.002, -9.079, -7.902], [0.002, -3.635, -7.901], [1.578, -6.356, -7.888], [1.581, -2.728, -7.321], [4.717, -8.17, -7.314], [6.285, -5.45, -7.312], [3.148, -5.438, -7.31], [-0.003, -5.448, -7.302], [1.572, -8.176, -7.299], [3.144, -10.902, -7.304], [3.143, -10.898, -5.432], [1.572, -8.172, -5.428], [-0.004, -5.449, -5.43], [4.716, -8.169, -5.438], [3.145, -5.442, -5.436], [1.576, -2.726, -5.442], [-0.003, -0.001, -5.437], [3.144, -3.63, -4.748], [-0.002, -9.082, -4.753], [4.716, -11.806, -4.75], [3.146, -9.08, -4.751], [1.572, -6.354, -4.752], [-0.0, -3.63, -4.754], [4.716, -6.354, -4.752], [3.145, -3.632, -2.798], [0.0, -9.08, -2.798], [4.718, -11.804, -2.798], [3.145, -9.08, -2.798], [1.573, -6.356, -2.798], [0.0, -3.632, -2.798], [4.718, -6.356, -2.798], [3.145, -10.896, -2.226], [1.573, -8.172, -2.226], [0.0, -5.448, -2.226], [4.718, -8.172, -2.226], [3.145, -5.448, -2.226], [1.573, -2.724, -2.226], [0.0, 0.0, -2.226], [3.145, -10.896, -0.334], [1.573, -8.172, -0.334], [0.0, -5.448, -0.334], [4.718, -8.172, -0.334], [3.145, -5.448, -0.334], [1.573, -2.724, -0.334], [0.0, 0.0, -0.334], [3.145, -3.632, 0.334], [0.0, -9.08, 0.334], [4.718, -11.804, 0.334], [3.145, -9.08, 0.334], [1.573, -6.356, 0.334], [0.0, -3.632, 0.334], [4.718, -6.356, 0.334], [3.145, -3.632, 2.3], [0.0, -9.08, 2.3], [4.718, -11.804, 2.3], [3.145, -9.08, 2.3], [1.573, -6.356, 2.3], [0.0, -3.632, 2.3], [4.718, -6.356, 2.3], [3.145, -10.896, 2.872], [1.573, -8.172, 2.872], [0.0, -5.448, 2.872], [4.718, -8.172, 2.872], [3.145, -5.448, 2.872], [1.573, -2.724, 2.872], [0.0, 0.0, 2.872], [3.142, -10.894, 4.767], [1.574, -8.177, 4.801], [-0.006, -5.445, 4.771], [4.706, -8.173, 4.772], [3.151, -5.441, 4.766], [1.579, -2.719, 4.8], [0.0, -0.008, 4.808], [3.163, -3.636, 5.423], [0.005, -9.079, 5.4], [4.707, -11.792, 5.407], [3.155, -9.095, 5.435], [1.578, -6.34, 5.389], [-0.011, -3.625, 5.4], [4.699, -6.368, 5.422], [1.582, -2.847, 7.923], [-0.007, -3.625, 7.365], [1.581, -6.327, 7.349], [4.694, -11.792, 7.376], [3.17, -3.641, 7.403], [4.685, -6.376, 7.407], [3.158, -9.1, 7.423], [0.018, -9.078, 7.591], [1.686, -8.082, 7.919], [6.184, -5.396, 7.901], [-0.01, -5.449, 7.882], [4.725, -8.192, 7.992], [3.129, -5.441, 7.975], [3.142, -10.907, 8.044], [0.026, -9.075, 9.537], [0.019, -5.345, 9.724], [-1.549, -8.232, 9.86], [3.077, -5.426, 9.875], [4.614, -8.244, 9.892], [3.22, -11.027, 9.971], [1.505, -8.082, 9.922], [3.142, -7.22, 10.574], [4.785, -10.062, 10.534], [1.633, -2.67, 9.925], [4.706, -4.714, 10.616], [1.484, -4.483, 10.55], [0.143, -6.841, 10.834], [5.828, -7.198, 10.881], [1.802, -10.275, 11.001], [0.676, -2.743, 13.087], [3.74, -11.748, 13.063], [2.133, -7.3, 13.109], [2.724, -4.499, 13.116], [4.236, -9.074, 13.133], [0.074, -5.435, 13.135], [-0.432, -8.228, 13.164], [4.774, -6.346, 13.183], [1.652, -9.981, 13.502], [4.277, -4.791, 15.358], [-0.454, -3.914, 15.362], [1.13, -8.426, 15.474], [1.652, -5.742, 15.351], [3.25, -10.311, 15.469], [0.079, -1.23, 15.378], [-0.983, -6.65, 15.356], [2.123, -3.026, 15.465], [3.7, -7.564, 15.372], [-0.466, -8.165, 17.629], [2.701, -4.538, 17.592], [4.273, -9.048, 17.618], [0.064, -5.449, 17.606], [1.639, -9.971, 17.657], [4.8, -6.338, 17.601], [3.741, -11.797, 17.648], [0.585, -2.716, 17.657], [2.169, -7.25, 17.647], [-1.494, -5.134, 19.842], [0.067, -9.698, 19.876], [3.241, -6.065, 19.786], [0.619, -6.964, 19.85], [2.169, -11.48, 19.84], [-0.963, -2.374, 19.864], [-2.022, -7.825, 19.843], [1.064, -4.235, 19.798], [2.685, -8.786, 19.872]]}, "structure_relaxed_in_r2scan": {"lattice_angstrom": [[-1.573, -8.172, 0.0], [6.291, -5.448, 0.0], [-1.569, -1.776, 36.625]], "species": ["Al", "Mo", "Al", "Mo", "Al", "Al", "Al", "Mo", "Al", "Al", "Al", "Al", "Al", "Al", "Al", "Al", "N", "N", "N", "N", "N", "N", "N", "Ga", "Ga", "Ga", "Ga", "Ga", "Ga", "Ga", "N", "N", "N", "N", "N", "N", "N", "Al", "Al", "Al", "Al", "Al", "Al", "Al", "N", "N", "N", "N", "N", "N", "N", "Ga", "Ga", "Ga", "Ga", "Ga", "Ga", "Ga", "N", "N", "N", "N", "N", "N", "N", "Al", "Al", "Al", "Al", "Al", "Al", "Al", "N", "N", "N", "N", "N", "N", "N", "Ga", "Ga", "Ga", "Ga", "Ga", "Ga", "Ga", "N", "N", "N", "N", "N", "N", "N", "Al", "Al", "Al", "Al", "Al", "Al", "Al", "N", "N", "N", "N", "N", "N", "N", "Ga", "Ga", "Ga", "Ga", "Ga", "Ga", "Ga", "Al", "N", "N", "N", "N", "N", "N", "N", "Al", "Al", "Al", "Al", "Al", "Al", "Al", "N", "N", "N", "N", "N", "N", "Al", "Al", "N", "Al", "Al", "Al", "Al", "Al", "Al", "Al", "Al", "Al", "Al", "Mo", "Al", "Mo", "Mo", "Al", "Al", "Al", "Al", "Al", "Al", "Al", "Al", "Al", "Al", "Al", "Al", "Al", "Al", "Al", "Mo", "Mo", "Mo", "Al", "Al", "Al", "Al", "Al", "Al", "Al", "Al", "Al"], "cartesian_positions_angstrom": [[2.532, -10.888, -14.71], [4.723, -12.545, -14.602], [1.098, -6.399, -14.623], [1.622, -3.742, -14.639], [3.824, -5.411, -14.626], [-0.461, -1.757, -14.473], [5.273, -9.884, -14.546], [3.165, -8.16, -14.451], [0.509, -9.134, -14.402], [3.707, -10.785, -12.5], [2.613, -5.562, -12.48], [0.195, -0.154, -12.372], [1.308, -2.573, -12.377], [0.023, -5.445, -12.37], [1.521, -8.049, -12.325], [4.803, -8.261, -12.335], [3.18, -10.899, -10.631], [3.122, -5.457, -10.616], [6.29, -5.442, -10.481], [1.57, -2.727, -10.494], [0.005, -5.45, -10.433], [1.583, -8.188, -10.435], [4.703, -8.171, -10.444], [3.169, -3.636, -9.954], [4.694, -6.34, -9.885], [4.716, -11.806, -9.838], [-0.003, -9.089, -9.823], [-0.001, -3.632, -9.817], [3.148, -9.112, -9.844], [1.58, -6.359, -9.821], [3.16, -3.636, -7.944], [4.71, -6.351, -7.904], [4.715, -11.806, -7.878], [3.147, -9.1, -7.878], [-0.0, -9.083, -7.866], [0.005, -3.631, -7.863], [1.584, -6.356, -7.866], [1.588, -2.732, -7.325], [4.716, -8.17, -7.323], [6.285, -5.454, -7.317], [3.152, -5.439, -7.321], [0.001, -5.45, -7.311], [1.578, -8.178, -7.312], [3.142, -10.907, -7.313], [3.145, -10.901, -5.418], [1.576, -8.174, -5.416], [-0.0, -5.452, -5.416], [4.718, -8.171, -5.423], [3.148, -5.444, -5.423], [1.581, -2.73, -5.425], [-0.0, -0.004, -5.42], [3.147, -3.634, -4.756], [0.002, -9.084, -4.766], [4.719, -11.808, -4.762], [3.148, -9.083, -4.763], [1.576, -6.356, -4.764], [0.002, -3.632, -4.767], [4.718, -6.357, -4.762], [3.145, -3.632, -2.798], [0.0, -9.08, -2.798], [4.718, -11.804, -2.798], [3.145, -9.08, -2.798], [1.573, -6.356, -2.798], [0.0, -3.632, -2.798], [4.718, -6.356, -2.798], [3.145, -10.896, -2.226], [1.573, -8.172, -2.226], [0.0, -5.448, -2.226], [4.718, -8.172, -2.226], [3.145, -5.448, -2.226], [1.573, -2.724, -2.226], [0.0, 0.0, -2.226], [3.145, -10.896, -0.334], [1.573, -8.172, -0.334], [0.0, -5.448, -0.334], [4.718, -8.172, -0.334], [3.145, -5.448, -0.334], [1.573, -2.724, -0.334], [0.0, 0.0, -0.334], [3.145, -3.632, 0.334], [0.0, -9.08, 0.334], [4.718, -11.804, 0.334], [3.145, -9.08, 0.334], [1.573, -6.356, 0.334], [0.0, -3.632, 0.334], [4.718, -6.356, 0.334], [3.145, -3.632, 2.3], [0.0, -9.08, 2.3], [4.718, -11.804, 2.3], [3.145, -9.08, 2.3], [1.573, -6.356, 2.3], [0.0, -3.632, 2.3], [4.718, -6.356, 2.3], [3.145, -10.896, 2.872], [1.573, -8.172, 2.872], [0.0, -5.448, 2.872], [4.718, -8.172, 2.872], [3.145, -5.448, 2.872], [1.573, -2.724, 2.872], [0.0, 0.0, 2.872], [3.148, -10.895, 4.756], [1.571, -8.182, 4.786], [-0.006, -5.444, 4.757], [4.706, -8.174, 4.761], [3.158, -5.444, 4.749], [1.582, -2.715, 4.784], [0.007, -0.016, 4.792], [3.166, -3.638, 5.426], [0.008, -9.083, 5.452], [4.71, -11.803, 5.419], [3.153, -9.096, 5.45], [1.582, -6.342, 5.389], [-0.009, -3.622, 5.41], [4.704, -6.37, 5.438], [1.596, -2.85, 7.94], [-0.007, -3.62, 7.351], [1.585, -6.319, 7.317], [4.699, -11.806, 7.366], [3.179, -3.648, 7.371], [4.687, -6.379, 7.397], [3.152, -9.099, 7.415], [0.017, -9.083, 7.56], [1.67, -8.068, 7.938], [6.195, -5.415, 7.942], [-0.006, -5.448, 7.894], [4.722, -8.196, 8.027], [3.13, -5.438, 8.0], [3.146, -10.916, 8.065], [0.049, -9.094, 9.624], [0.015, -5.321, 9.704], [-1.562, -8.299, 9.854], [3.08, -5.42, 9.869], [4.582, -8.256, 9.899], [3.241, -11.067, 9.955], [1.47, -7.985, 9.848], [3.108, -7.208, 10.604], [4.788, -10.072, 10.583], [1.71, -2.707, 9.864], [4.714, -4.743, 10.646], [1.486, -4.485, 10.568], [0.192, -6.787, 10.828], [5.741, -7.193, 10.922], [1.818, -10.418, 11.016], [0.632, -2.709, 13.097], [3.727, -11.727, 13.078], [2.11, -7.246, 13.115], [2.69, -4.455, 13.136], [4.197, -9.037, 13.149], [0.047, -5.397, 13.089], [-0.466, -8.181, 13.167], [4.726, -6.292, 13.154], [1.623, -9.946, 13.44], [4.247, -4.758, 15.35], [-0.467, -3.883, 15.357], [1.094, -8.395, 15.444], [1.612, -5.701, 15.344], [3.209, -10.252, 15.439], [0.034, -1.192, 15.355], [-1.01, -6.601, 15.355], [2.107, -2.982, 15.443], [3.684, -7.515, 15.362], [-0.502, -8.128, 17.61], [2.666, -4.493, 17.589], [4.237, -9.007, 17.608], [0.024, -5.407, 17.579], [1.604, -9.934, 17.648], [4.759, -6.299, 17.584], [3.697, -11.749, 17.616], [0.553, -2.675, 17.635], [2.134, -7.206, 17.62], [-1.53, -5.075, 19.829], [0.045, -9.672, 19.864], [3.207, -5.996, 19.791], [0.592, -6.924, 19.813], [2.146, -11.434, 19.852], [-1.008, -2.323, 19.865], [-2.049, -7.767, 19.833], [1.036, -4.201, 19.793], [2.644, -8.744, 19.864]]}}], "run_times": ["structure search with the learned potential PET-MAD, 2 runs (179 to 196 atoms): 882 to 886 s each on 16 vCPUs (AMD EPYC).", "r²SCAN relaxation in our DFT code, 2 runs (179 to 196 atoms): 197 to 294 s each on 16 vCPUs (AMD EPYC).", "r²SCAN single point in our DFT code (196 atoms): 882 s on 16 vCPUs (AMD EPYC).", "r²SCAN single point in our DFT code (179 atoms): 126 s on 16 vCPUs (AMD EPYC)."]}